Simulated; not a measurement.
{"formula": "La6ZnGe2S14", "space_group": "P3", "property": "Seebeck coefficient against doping and temperature", "of": {"carriers": "holes"}, "method": {"name": "Boltzmann equation at a constant relaxation time, on HSE06's bands with spin–orbit coupling, as our own script fitted them to its levels and r²SCAN's", "program": "The DFT code and BoltzTraP2 26.3.1", "known_error": "In our only tests with gaps over 1 eV in r²SCAN, on three oxides and TiCoSb, whose gaps reach 2.2 eV, it fell short of all 14 measured coefficients, typically by a third. Our checks add no k-points between the lines that a note describes, so a value can occasionally be off by several times what they show, above all where many bands cross near an edge, as in a supercell."}, "notes": ["Each mass is that of one parabolic band with as many holes and the same conductivity or Seebeck coefficient.", "The values without an axis are for grains of all orientations side by side.", "While one sign of carrier conducts, the coefficient depends on how the relaxation time changes with energy, and not on its length. The second set of values has scattering in proportion to the density of states, which in doped crystals missed measurements by more, nearly always falling short, and sometimes had the wrong sign.", "Doping only moves the Fermi level in the static crystal's bands, which is crude at 10²¹ per cm³. Phonon drag and polarons are left out, and whether the crystal can be so doped or so heated isn't calculated.", "The remaining notes are on the crystal's structure and ground state.", "The gap in r²SCAN is typically 20 to 30% too narrow, by our tests."], "caution": "Some of these results are doubtful; see the notes after them.", "values": {"net_doping_per_cm3": [1e+18, 1e+19, 1e+20, 1e+21], "seebeck_coefficient_microvolt_per_K": {"300 K": [489, 296, 137, 64], "600 K": [643, 446, 260, 122], "900 K": [726, 528, 334, 164]}, "seebeck_coefficient_with_scattering_by_density_of_states_microvolt_per_K": {"300 K": [416, 220, 43, -31], "600 K": [537, 339, 147, 5], "900 K": [614, 416, 221, 56]}, "seebeck_coefficient_by_axis_microvolt_per_K": {"a": {"300 K": [514, 320, 162, 58], "600 K": [662, 465, 276, 125], "900 K": [740, 542, 348, 174]}, "c": {"300 K": [480, 286, 125, 69], "600 K": [633, 436, 251, 119], "900 K": [718, 520, 326, 158]}}, "conductivity_over_relaxation_time_1e18_per_ohm_m_s": {"300 K": [0.03, 0.29, 2.1, 8.5], "600 K": [0.013, 0.13, 1.2, 7.2], "900 K": [0.0084, 0.084, 0.8, 6.2]}, "conductivity_over_relaxation_time_by_axis_1e18_per_ohm_m_s": {"a": {"300 K": [0.013, 0.12, 1.0, 5.1], "600 K": [0.0068, 0.067, 0.62, 4.2], "900 K": [0.0046, 0.046, 0.45, 3.6]}, "c": {"300 K": [0.065, 0.62, 4.3, 15], "600 K": [0.026, 0.26, 2.3, 13], "900 K": [0.016, 0.16, 1.5, 11]}}, "fermi_level_below_the_valence_band_top_eV": {"300 K": [-0.09, -0.02, 0.05, 0.16], "600 K": [-0.26, -0.14, -0.02, 0.13], "900 K": [-0.47, -0.29, -0.11, 0.09]}, "conductivity_mass_in_electron_masses": {"300 K": [0.94, 0.97, 1.3, 3.3], "600 K": [2.1, 2.1, 2.4, 3.9], "900 K": [3.4, 3.4, 3.5, 4.6]}, "seebeck_mass_in_electron_masses": {"300 K": [0.97, 0.98, 1.2, 2.2], "600 K": [1.6, 1.6, 1.7, 2.3], "900 K": [2.0, 2.0, 2.1, 2.3]}, "highest_power_factor_over_relaxation_time_1e10_W_per_m_K2_s": {"300 K": 4.0, "600 K": 11, "900 K": 17}, "doping_at_that_power_factor_per_cm3": {"300 K": 1e+20, "600 K": 6e+20, "900 K": 1e+21}, "seebeck_coefficient_at_that_power_factor_microvolt_per_K": {"300 K": 132, "600 K": 144, "900 K": 164}, "gap_of_these_bands_eV": 2.81}, "structure": {"cell": {"a": 10.365, "c": 5.853}, "sites": [["La", "3d", 0.125, 0.3547, 0], ["La", "3d", 0.357, 0.2301, 0.4952], ["Zn", "1a", 0, 0, 0.7433], ["Ge", "1b", "1/3", "2/3", 0.4188], ["Ge", "1c", "2/3", "1/3", 0.91], ["S", "1b", "1/3", "2/3", 0.7905], ["S", "1c", "2/3", "1/3", 0.2827], ["S", "3d", 0.0868, 0.2418, 0.5277], ["S", "3d", 0.1082, 0.5868, 0.2696], ["S", "3d", 0.2442, 0.159, 1.0015], ["S", "3d", 0.522, 0.1077, 0.7632]], "relaxed_in": "r²SCAN", "starting_structure": "a guess, made by putting other elements into another crystal's structure, and relaxing or resizing it with learned potentials"}, "ground_state": {"method": "r²SCAN", "program": "dft", "energy_above_hull_meV_per_atom": 0, "magnetic_order": "none"}, "notes_on_the_results": {"notes": ["The bands are r²SCAN's, corrected by a fit to HSE06's own levels at 33 k-points. Near the edges the fit misses a point that is left out of it by about 4 meV, on average.", "The bands have a gap of 2.81 eV, against a gap of 2.32 eV in r²SCAN with spin–orbit coupling. HSE06 places f bands only roughly, so these results would be unreliable if the narrow f bands of La lay near a band edge, which this calculation doesn't tell.", "Within 0.3 eV of their top, the valence bands have maxima at Γ (one valley), at Γ (one valley, 0.10 eV lower), at Γ (one valley, 0.24 eV lower), at a point near k = (0.46, −0.23, 0.03) (6 valleys, in one spin–orbit branch, 0.26 eV lower) and further off at other points. Here k is in the reciprocal axes of the conventional cell. Valleys with a barrier of under 15 meV between them count as one. Where the coupling parts the spins, a valley that is named for a point may lie beside it. Where two bands cross, the interpolation can make the crossing look like a valley.", "The sums count the calculated bands' states within 1.2 eV of the band edges, with BoltzTraP2's limit on the Fermi function's argument (fd._FD_XMAX) set to 60. For the second set, our script finds the mean squared velocity at each energy in bins of 0.005 meV, on up to eight randomly shifted k-meshes.", "BoltzTraP2 interpolated the bands from 442 k-points that symmetry leaves distinct, and misses further points near the edges by about 2 meV. The crystal's lattice planes lie up to 9.0 Å apart, so each k-point near a band edge was put on a line of 16 across the zone, at right angles to those planes. As a check, the sums were repeated with lines of half as many, with other random shifts. That changes the given tables of Seebeck coefficients and conductivities by 4% or less, with a coefficient's size taken as at least 86 μV/K and at most 500.", "The highest power factor is sought among the dopings of 10¹⁷ to 10²¹ per cm³ that give the coefficient the carriers' own sign, and leave the Fermi level within 0.5 eV of the gap. At 900 K it is still rising at one of those limits."]}, "run_times": {"this_property": ["r²SCAN+SOC single point with band energies, 6 runs (23 atoms, 24 k-points): from 39 s (bands at 3 k-points) to 2.2 min (bands at 43 k-points) on 16 vCPUs (Intel Xeon), summing to 9.5 min.", "Gaussian-process model of a hybrid's correction to the bands, 3 runs: 1 to 2 s each on 4 vCPUs (AMD EPYC), summing to 4 s.", "HSE06+SOC single point with band energies, 4 runs (23 atoms, 9 k-points, light settings): from 6.8 min (bands at 6 k-points) to 11 min (bands at 9 k-points) on 32 vCPUs (Intel Xeon), summing to 35 min.", "r²SCAN+SOC single point with band energies, 6 runs (23 atoms, 24 k-points): from 2.7 min (bands at 60 k-points) to 6.6 min (bands at 61 k-points) on 16 vCPUs (Intel Xeon), summing to 27 min.", "BoltzTraP2, band interpolation and Boltzmann transport, 2 runs (23 atoms, 34 bands): 17 s (442 irreducible k-points) and 24 s (206 irreducible k-points) on 4 vCPUs (AMD EPYC).", "BoltzTraP2, band interpolation and search for valleys (23 atoms, 34 bands, 83 irreducible k-points): 2 s on 4 vCPUs (AMD EPYC).", "Together these used 28 vCPU-hours."]}}